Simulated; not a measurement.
{"formula": "C12H4B2Br2Cl4", "space_group": "C2/c", "property": "relaxed structure and formation energy", "method": {"name": "r²SCAN+rVV10", "program": "dft", "known_error": "On molecular and organic crystals with hydrogen in our tests, none with a Hubbard U, it put 14 formation energies 0.1 eV per atom below their measured enthalpies, and made volumes 5% too small, on average. Its competing phases and elements may have used any of our builds. Put on one zero, their energies agreed within 0.13 meV per atom in nine of ten, but about one magnetic run in fifty ended in another state."}, "notes": ["A learned potential took the relaxation's first steps, and DFT finished it. No distortion of lower symmetry was looked for, except any that an order of spins or orbitals brings, so the crystal may be unstable against one.", "The hull is built from a list of measured and predicted phases of these elements, in the same method. Most of those were relaxed by a learned potential and then loosely by DFT, which in a few left the potential's cell as it was.", "The cohesive energy is relative to free atoms, and not to free molecules.", "An organic compound can lie far above the hull and still keep, since its bonds change only over high barriers.", "The groups are judged by their atoms' distances, and leave out bonds to metals.", "A label such as C1 counts that element's sites, in the structure's order.", "Our list of phases has no other structure of this formula, so none was compared.", "In a crystal of molecules, the gap in r²SCAN+rVV10 was typically 35 to 45% narrower than by G₀W₀ in our tests."], "structure": {"cell": {"a": 20.922, "b": 3.83, "c": 17.902, "beta": 103.2}, "sites": [["C", "8f", 0.0374, 0.1803, 0.0731], ["C", "8f", 0.0698, 0.1447, 0.0117], ["C", "8f", 0.0705, 0.3422, 0.1408], ["C", "8f", 0.1337, 0.271, 0.0213], ["C", "8f", 0.1345, 0.4624, 0.1497], ["C", "8f", 0.1663, 0.4256, 0.0896], ["H", "8f", 0.0467, 0.3741, 0.1882], ["H", "8f", 0.1594, 0.2477, 0.9753], ["B", "8f", 0.0332, 0.036, 0.4368], ["Br", "8f", 0.0763, 0.0769, 0.3526], ["Cl", "8f", 0.1732, 0.3484, 0.7348], ["Cl", "8f", 0.2456, 0.4297, 0.5989]], "relaxed_in": "r²SCAN+rVV10", "before_relaxation": {"source": "a measured one from the Crystallography Open Database", "space_group": "C2/c", "cell": {"a": 21.025, "b": 3.92, "c": 18.035, "beta": 102.75}, "sites": [["C", "8f", 0.0365, 0.175, 0.0733], ["C", "8f", 0.0693, 0.15, 0.0116], ["C", "8f", 0.0695, 0.331, 0.1406], ["C", "8f", 0.1328, 0.27, 0.0219], ["C", "8f", 0.1335, 0.451, 0.1484], ["C", "8f", 0.1646, 0.419, 0.0886], ["H", "8f", 0.0483, 0.3547, 0.1817], ["H", "8f", 0.1549, 0.2484, 0.9815], ["B", "8f", 0.0329, 0.033, 0.4367], ["Br", "8f", 0.0761, 0.0647, 0.3537], ["Cl", "8f", 0.1718, 0.3647, 0.7338], ["Cl", "8f", 0.2441, 0.4354, 0.5985]]}}, "values": {"formation_energy_eV_per_atom": -0.103, "energy_above_hull_meV_per_atom": 272, "cohesive_energy_eV_per_atom": 5.21, "band_gap_eV": 2.1, "gap_is_direct": true, "least_direct_gap_eV": 2.1, "density_g_per_cm3": 2.24, "volume_Å3_per_atom": 14.55, "magnetic_order": "none", "covalent_groups_of_non_metals_per_formula_unit": {"C12H4B2Br2Cl4": 1}, "dimensions_of_bonding": 0, "is_polar": false, "nearest_neighbours_Å": {"C–H": 1.08, "C–C": 1.39, "C–B": 1.55, "C–Cl": 1.71, "B–Br": 1.93}, "neighbours": {"C1 and C2": "2 C at 1.39 to 1.42 Å and 1 B at 1.55 Å", "C3 and C4": "1 H at 1.08 Å and 2 C at 1.39 to 1.40 Å (C–C–C 121°)", "C5 and C6": "2 C at 1.39 to 1.40 Å (120° apart) and 1 Cl at 1.71 to 1.72 Å", "H1 and H2": "1 C at 1.08 Å", "B": "2 C at 1.55 Å (122° apart) and 1 Br at 1.93 Å", "Br": "1 B at 1.93 Å", "Cl1 and Cl2": "1 C at 1.71 to 1.72 Å"}, "lowest_mixture_of_other_formulas": [{"formula": "C", "share_of_atoms": 0.458}, {"formula": "(BBrCl2)(BCl3)", "space_group": "Pm", "share_of_atoms": 0.25, "formation_energy_eV_per_atom": -1.067, "structure_is_from": "OQMD"}, {"formula": "CH4", "space_group": "I-43m", "share_of_atoms": 0.208, "formation_energy_eV_per_atom": -0.258, "structure_is_from": "the Materials Project"}, {"formula": "(BBr2Cl)(BBr3)", "space_group": "Pm", "share_of_atoms": 0.083, "formation_energy_eV_per_atom": -0.656, "structure_is_from": "OQMD"}], "energy_above_that_mixture_meV_per_atom": 272}, "measured": ["Measured at 173 K: a = 21.025 Å, b = 3.920 Å, c = 18.035 Å and β = 102.75° (Journal of the American Chemical Society, 2013; COD 4120391). The relaxed volume is 3.7% smaller. In the measured cell, the relaxed fractional coordinates put every atom but H within 0.08 Å of its measured place, and every H within 0.17 Å. A measured place of H is often rough, above all where it was found with X-rays, which hardly see H and put it too near the atom that it is bonded to.", "Measured: volume 15.10 Å³/atom (173 K, diffraction)."], "notes_on_the_results": {"notes": ["The strongest bonds, judged by their lengths, form separate C₁₂H₄B₂Br₂Cl₄ groups, and the shortest contact between those is H–Cl at 2.90 Å. Between atoms other than H it is C–B at 3.43 Å.", "The formation energy is relative to graphite, H₂ molecules, α-rhombohedral B, solid Br₂ and Cl₂ molecules.", "No moments survive from a start with parallel spins.", "The band gap is direct, at the zone-boundary point k = (0.5, 0.5, 0). Here k is in the reciprocal axes of the conventional cell."]}, "run_times": {"relaxation_and_ground_state": ["The learned potential PET-MAD, first guess at the structure, which DFT may not use (48 atoms): 33 s on 4 vCPUs (AMD EPYC).", "r²SCAN+rVV10 single point (48 atoms, 20 k-points, spin-polarised): 9 s on 16 vCPUs (AMD EPYC).", "r²SCAN+rVV10 relaxation, 3 runs (48 atoms): from 12 s (20 k-points, 2 steps) to 64 s (20 k-points, 10 steps) on 16 vCPUs (Intel Xeon), summing to 97 s.", "r²SCAN+rVV10 single point with band energies, 2 runs (48 atoms, 20 k-points): 13 s (bands at 33 k-points) and 34 s (bands at 50 k-points) on 16 vCPUs.", "Together these used 43 vCPU-minutes."]}}